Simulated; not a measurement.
{"formula": "Li2C2", "space_group": "Immm", "property": "effective masses", "method": {"name": "r²SCAN without spin–orbit coupling or phonons, as the bare bands' conductivity masses, averaged over each edge's carriers at 300 K", "program": "The DFT code and BoltzTraP2 26.3.1", "known_error": "In our tests against HSE06 with spin–orbit coupling, r²SCAN's mean masses were 8% off for the electrons of 12 semiconductors and 13% off for the holes of nine, which were mostly too light."}, "notes": ["A carrier's mass is the harmonic mean over directions.", "The distance to the next band is the least at one k-point, among the states within 0.1 eV of the edge.", "Coordinates of k are in the reciprocal axes of the conventional cell.", "The remaining notes are on the crystal's structure and ground state.", "The gap in r²SCAN is typically 20 to 30% too narrow, by our tests."], "caution": "Some of these results are doubtful; see the notes after them.", "values": {"electron_mass_mₑ": 0.62, "electron_masses_by_direction_mₑ": {"along b": 0.48, "along c": 0.52, "along a": 1.2}, "electron_density_of_states_mass_mₑ": 0.71, "effective_density_of_conduction_states_at_300_K_per_cm3": 1.5e+19, "conduction_bottom_at": "Γ", "distance_to_the_next_conduction_band_eV": 2.15, "hole_mass_mₑ": 2.2, "hole_masses_by_direction_mₑ": {"along b": 0.94, "along c": 6.0, "along a": 6.2}, "hole_density_of_states_mass_mₑ": 5.0, "effective_density_of_valence_states_at_300_K_per_cm3": 2.8e+20, "valence_top_at": "zone-boundary point k = (0.5, 0.5, 0.5)", "distance_to_the_next_valence_band_eV": 0.82}, "structure": {"cell": {"a": 3.611, "b": 4.822, "c": 5.358}, "sites": [["Li", "4i", 0, 0, 0.2387], ["C", "4g", 0, 0.3705, 0]], "relaxed_in": "r²SCAN", "starting_structure": "a measured one from the Crystallography Open Database"}, "ground_state": {"method": "r²SCAN", "program": "dft", "energy_above_hull_meV_per_atom": 11, "magnetic_order": "none"}, "notes_on_the_results": {"notes": ["HSE06 puts the valence top at Γ, so the holes' masses may differ from these."]}, "run_times": {"this_property": ["r²SCAN single point with band energies, 5 runs (4 atoms, 256 k-points): from 5 s (bands at 254 k-points) to 6 s (bands at 320 k-points) on 4 vCPUs (AMD EPYC), summing to 28 s.", "BoltzTraP2, band interpolation and Boltzmann transport (4 atoms, 3 bands, 709 irreducible k-points): 17 s on 4 vCPUs (AMD EPYC).", "Together these used 3.0 vCPU-minutes."]}}